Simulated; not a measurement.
{"title": "The resistivity that dilute Ni adds to Ta", "method": "Plane-wave PAW DFT in our DFT code, at 570 eV with a Fermi–Dirac smearing of 0.1 eV. In a small cell of 64 sites, r²SCAN relaxed each defect from one or more shaken starts with no symmetry, and the lowest end was searched for lower electronic and magnetic states in each functional but LAK, which is run without spin, and only where r²SCAN finds no moment. A moment that gains under 0.01 eV is dropped. That form, and up to two within 0.2 eV of it, were then relaxed with their symmetry held in a large cell of 216 sites at the crystal's own lattice, which chose between them. The resistivity is that of a lone defect in the infinite metal, to all orders in the large cell's self-consistent potential (on 4×4×4 k-points), and is averaged over its equivalent sites and orientations. One at.% is one defect for each 100 of the crystal's atoms. PBEsol, RPBE and LAK take the same structure, scaled to their own volume of the crystal. It's the cold, dilute limit, with no phonons, clusters or Kondo effect, and with no spin–orbit coupling unless that is named.", "our tests": "In our r²SCAN tests on about ten symmetric defects in six good metals, a denser mesh or a smearing of 0.04 eV changed the resistivity by at most 2%, and a cell of half the size by at most 4% (or 5% for one very weak scatterer). On 28 impurities' places, about twice as many fresh starts of the same kinds found nothing lower by more than about 0.01 eV, but other kinds of start often did. The functionals' spread is no bound on the error. Where H, B, C, N, O, F, P, S, Cl or Ar stands for a host atom, it was also searched from farther off that site. That found a lower form or pair at about one site in five, as their records say. Other guests had that search only in a few roomy hosts. About 600 of the searched sites also had a wider search in VASP, which led to a still lower form or pair at about 4% of them, so some of the rest probably have one too.", "lab check": "This method passed its lab check on elemental metals. The main method differed from the measured residual resistivities of 67 solutes and vacancies, in 12 elemental metals, by 30% on average, where our limit for passing is 35%. The 6 vacancies were off by a factor of 1.6 on average (5 too high), and the 12 solutes in cobalt by a factor of 1.6 on average (11 too low). The worst was a magnetic solute, too low by a factor of 4.9 in r²SCAN, but within a quarter in three other functionals. The main method differed from 6 less certain values, among them Ru's only two, by a factor of 2.3 on average. We found no measurement for Rh, Ir or a compound.", "host": {"formula": "Ta", "structure": "bcc", "space group": "Im-3m (229)", "a, b and c in r²SCAN, Å": [3.305, 3.305, 3.305]}, "defects": [{"defect": "Ni on the Ta site", "the added resistivity in the dilute limit, in µΩ·cm per at.%, as a mean over directions": {"r²SCAN": 3.58, "PBEsol": 3.37, "RPBE": 3.58, "LAK": 4.16}, "the methods' range, as % of their mean": 22, "that resistivity from the small cell, in r²SCAN": {"relaxed": 3.65, "with the host's atoms left on their sites": 3.28, "relaxed, with spin–orbit coupling": 3.72}, "the relaxed defect, in r²SCAN": {"nearest atoms' distances from it, Å (and those of their sites in the perfect crystal)": ["8 Ta at 2.82 (2.86)", "6 Ta at 3.32 (3.31)"], "largest move of a host atom, Å": 0.05, "swelling of the crystal at a fixed number of sites, Å³, from the stress": -7.6, "Bader charge, e": -0.93}, "search": {"starts": 1}}], "series": ["The resistivity of Ni in place of an atom in conductors for wiring", "The resistivity of foreign atoms on the Ta site of Ta"], "structures, in r²SCAN": {"crystal": {"primitive vectors, Å": [[-1.6527, 1.6527, 1.6527], [1.6527, -1.6527, 1.6527], [1.6527, 1.6527, -1.6527]], "atoms, Å": ["Ta 0 0 0"], "supercell, in primitive vectors": [[6, 0, 0], [0, 6, 0], [0, 0, 6]]}, "Ni on the Ta site": {"place in the crystal, Å": [0.0, 0.0, 0.0], "nearest atoms, from there": ["Ni 0 0 0", "Ta 1.626 1.626 -1.626", "Ta -1.626 -1.626 1.626", "Ta 1.626 -1.626 1.626", "Ta -1.626 1.626 -1.626", "Ta -1.626 1.626 1.626", "Ta 1.626 1.626 1.626", "Ta 1.626 -1.626 -1.626", "Ta -1.626 -1.626 -1.626", "Ta 3.316 0 0", "Ta -3.316 0 0", "Ta 0 3.316 0", "Ta 0 0 3.316", "Ta 0 -3.316 0", "Ta 0 0 -3.316", "Ta 0 -3.29 3.29", "Ta 0 3.29 -3.29", "Ta -3.29 0 3.29", "Ta 3.29 3.29 0", "Ta 3.29 0 3.29", "Ta -3.29 3.29 0", "Ta 0 3.29 3.29", "Ta 0 -3.29 -3.29", "Ta 3.29 0 -3.29", "Ta 3.29 -3.29 0", "Ta -3.29 0 -3.29", "Ta -3.29 -3.29 0"]}}, "run_times": ["r²SCAN relaxation of the perfect crystal in our DFT code (1 atoms): 8 s on 8 vCPUs (AMD EPYC).", "r²SCAN relaxations from several starts, without symmetry, in our DFT code (64 atoms): 2,925 s on 16 vCPUs (AMD EPYC 9755).", "r²SCAN search for lower electronic states in our DFT code (64 atoms): 4,276 s on 16 vCPUs (Intel Xeon Platinum 8488C).", "PBEsol stresses of the perfect crystal, for its volume, in our DFT code (1 atoms): 8 s on 8 vCPUs (AMD EPYC).", "PBEsol search for lower electronic states in our DFT code (64 atoms): 529 s on 16 vCPUs (Intel Xeon).", "RPBE stresses of the perfect crystal, for its volume, in our DFT code (1 atoms): 8 s on 8 vCPUs (AMD EPYC).", "RPBE search for lower electronic states in our DFT code (64 atoms): 657 s on 16 vCPUs (AMD EPYC 9755).", "r²SCAN relaxation in our DFT code (216 atoms): 770 s on 16 vCPUs (AMD EPYC 9755).", "r²SCAN residual resistivity in our DFT code, in which at least one calculation stopped for want of memory: 814 s on 16 vCPUs (Intel Xeon).", "r²SCAN residual resistivity in our DFT code (216 atoms): 40 s on one H100.", "PBEsol residual resistivity in our DFT code, in which at least one calculation stopped for want of memory: 1,094 s on 16 vCPUs (Intel Xeon).", "PBEsol residual resistivity in our DFT code (216 atoms): 45 s on one H100.", "RPBE residual resistivity in our DFT code, in which at least one calculation stopped for want of memory: 868 s on 16 vCPUs (AMD EPYC 9755).", "RPBE residual resistivity in our DFT code (216 atoms): 34 s on one H100.", "LAK stresses of the perfect crystal, for its volume, in our DFT code (1 atoms): 8 s on 8 vCPUs (AMD EPYC).", "LAK residual resistivity in our DFT code, in which at least one calculation stopped for want of memory: 252 s on 16 vCPUs (Intel Xeon).", "LAK residual resistivity in our DFT code (216 atoms): 38 s on one H100.", "r²SCAN residual resistivity in our DFT code, 2 runs (64 atoms): 143 to 166 s each on 16 vCPUs (AMD EPYC 9755, Intel Xeon 6975P-C).", "r²SCAN+SOC residual resistivity in our DFT code, in which at least one calculation stopped for want of memory: 1,317 s on 16 vCPUs (AMD EPYC 9755).", "r²SCAN+SOC residual resistivity in our DFT code (64 atoms): 34 s on one H100.", "r²SCAN single point on the perfect supercell in our DFT code, 2 runs (64 to 216 atoms): 75 to 311 s each on 16 vCPUs (Intel Xeon, Intel Xeon 6975P-C).", "PBEsol single point on the perfect supercell in our DFT code (216 atoms): 241 s on 16 vCPUs (Intel Xeon 6975P-C).", "RPBE single point on the perfect supercell in our DFT code (216 atoms): 141 s on 16 vCPUs (AMD EPYC).", "r²SCAN stresses of the perfect crystal, for its volume, in our DFT code (1 atoms): 9 s on 8 vCPUs (AMD EPYC)."]}